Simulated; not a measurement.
{"formula": "Ti2Rh3Al", "space_group": "P-3m1", "property": "optical response and colour of a metal", "method": {"name": "r²SCAN", "program": "dft", "known_error": "In our tests on 21 metals, its reflectance near 633 nm missed the measured one by 4 percentage points in the median, but by 19 to 28 in copper, TiN and AuAl₂, and in an earlier test by 38 in VN."}, "notes": ["The spectrum is that of independent particles, without local fields or spin–orbit coupling. The free electrons' damping isn't calculated, but taken as 0.1 eV. The transitions between bands are smeared by 0.1 eV, and their lifetimes, which would smooth peaks and dips, are left out.", "A reflectance is a flat surface's at normal incidence, and the colour is that of its mirror reflection in daylight. They and ε are means over polarisations. The film is free-standing and has that mean ε, and the sunlight is AM1.5G. The sphere is far smaller than the wavelength, and a value for a range is a mean over photon energy. The dip is the lowest clear local minimum from 390 to 750 nm, and its place is only rough.", "The lowest plasmon is taken as the first energy at which ε₁ rises through zero with an ε₂ under 2, or under 5 if that zero is sharp. The strongest peak of energy loss can lie far higher. Over 8 eV ε₁ often grazes zero, so the plasmon can be many eV wide, and another zero could have counted. Its energy hasn't been tested against measurement."], "structure": {"cell": {"a": 4.294, "c": 10.723}, "sites": [["Ti", "1a", 0, 0, 0], ["Ti", "1b", 0, 0, 0.5], ["Ti", "2d", "1/3", "2/3", 0.1685], ["Rh", "2c", 0, 0, 0.2563], ["Rh", "2d", "1/3", "2/3", 0.4188], ["Rh", "2d", "1/3", "2/3", 0.9003], ["Al", "2d", "1/3", "2/3", 0.6624]], "relaxed_in": "r²SCAN", "starting_structure": "a calculated one from the Alexandria database"}, "values": {"unscreened_plasma_energy_of_free_electrons_eV": 2.43, "polarisation_of_plasmon_and_onset": "none, as they are those of the mean ε", "lowest_plasmon_eV": 13.8, "interband_onset_eV": null, "reflectance_percent": {"450 nm": 45, "550 nm": 46, "633 nm": 47, "650 nm": 47}, "permittivity_at_633_nm": {"ε1": 6.5, "ε2": 17}, "dip_in_reflectance": {"wavelength_nm": 490, "reflectance_percent": 44}, "interband_ε2": {"0.5 eV": 72, "0.75 eV": 36, "1 eV": 27, "1.25 eV": 26, "1.5 eV": 21, "2 eV": 17, "3 eV": 18, "5 eV": 11}, "colour_CIELAB": {"L*": 73, "a*": 2, "b*": 0, "C*": 2}, "sunlight_absorbed_by_an_opaque_piece_percent": 47, "daylight_through_a_10_nm_film_percent": 27, "width_of_hyperbolic_range_eV": 0.0, "absorption_of_a_small_sphere_in_water_um2_per_um3": {"400 to 700 nm": 10, "700 to 1350 nm": 5.6}, "mean_interband_ε2_from_800_to_2500_nm": 32}, "ground_state": {"method": "r²SCAN", "program": "dft", "energy_above_hull_meV_per_atom": 33, "magnetic_order": "none"}, "notes_on_the_results": {"notes": ["The mean ε₁ first rises through zero at 0.11 eV, but with an ε₂ of 496 that is too damped to count as a plasmon. The lowest zero that is sharp, or has little loss, is the plasmon at 13.80 eV.", "Up to 8 eV, the mean ε₂ of the transitions between bands has a local peak of 25 at 3.7 eV. It is already over 1 at 0.3 eV, the lowest energy that is looked at, so no onset is given. A clear window, in which it stays under 1 just above the plasmon, is looked for only where the plasmon lies under 5 eV.", "At 633 nm, depending on the polarisation, it reflects 46% across c and 49% along c, a contrast of 3 points.", "The absorption of a small sphere of it in water has no strong, clear peak between 0.5 and 5 eV, but rises to 44 μm² per μm³ by 5 eV. The sphere's plasmon needs ε₁ near −3.5 and a small ε₂.", "From 0.69 eV to 1.35 eV, ε₁ is negative for one polarisation and positive for another. But to count as hyperbolic it has to be larger in size than ε₂ in both, and no such range is 0.05 eV wide. Within that stretch it comes nearest at 0.89 eV, where ε is −11 + 31i across c and 8.7 + 26i along c."]}, "run_times": {"this_property": ["r²SCAN single point with independent-particle optics (12 atoms, 400 k-points, 182 bands, k·p interpolation between the k-points): 2.0 min on 4 vCPUs (AMD EPYC)."]}}